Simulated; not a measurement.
{"formula": "KMnRuO6", "space_group": "P312", "property": "band gap", "method": {"name": "HSE06, without phonons or spin–orbit coupling", "program": "dft", "known_error": "In our tests on 44 magnetic insulators of 3d metals, HSE06 missed the measured gap, mostly an edge of absorption, by 0.7 eV on average, and was usually too wide."}, "notes": ["Whether the gap is direct is judged in the zone of the magnetic cell, which is 4 times as large as the crystal's primitive cell and folds its bands.", "The remaining notes are on the crystal's structure and ground state.", "r²SCAN can choose the wrong magnetic order, or give one to a crystal that really has none."], "caution": "The crystal's structure or ground state is in some doubt; see the notes after the results.", "values": {"band_gap_eV": 1.78, "gap_type": "indirect", "least_direct_gap_eV": 1.81}, "structure": {"cell": {"a": 5.042, "c": 5.874}, "sites": [["K", "1a", 0, 0, 0], ["Mn", "1d", "1/3", "2/3", 0.5], ["Ru", "1f", "2/3", "1/3", 0.5], ["O", "6l", 0.3984, -0.0024, 0.6808]], "relaxed_in": "r²SCAN", "starting_structure": "a calculated one from the Alexandria database"}, "ground_state": {"method": "r²SCAN", "program": "dft", "energy_above_hull_meV_per_atom": 97, "band_gap_eV": 0.62, "magnetic_order": "antiferromagnetic", "kind_of_order_is_decided_in_this_method": false}, "notes_on_the_results": {"notes": ["The remaining notes are on the crystal's structure and ground state.", "The magnetic order is undecided, since the states that were compared may fill their orbitals differently.", "In its magnetic order, a distortion shifts atoms by up to 0.06 Å, which is averaged out in the structure that is given.", "The ground state leaves out spin–orbit coupling, which is strong on Ru, and can change or remove the moments, and with them the order and any gap."]}, "run_times": {"this_property": ["HSE06 single point with band energies (36 atoms, 16 k-points, bands at 7 k-points, spin-polarised): 4.8 min on 16 vCPUs (Intel Xeon)."]}}